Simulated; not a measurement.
{"formula": "Y2SiAs", "space_group": "Cmcm", "property": "optical response and colour of a metal", "method": {"name": "r²SCAN", "program": "dft", "known_error": "In our tests on 21 metals, its reflectance near 633 nm missed the measured one by 4 percentage points in the median, but by 19 to 28 in copper, TiN and AuAl₂, and in an earlier test by 38 in VN."}, "notes": ["The spectrum is that of independent particles, without local fields or spin–orbit coupling. The free electrons' damping isn't calculated, but taken as 0.1 eV. The transitions between bands are smeared by 0.1 eV, and their lifetimes, which would smooth peaks and dips, are left out.", "A reflectance is a flat surface's at normal incidence, and the colour is that of its mirror reflection in daylight. They and ε are means over polarisations. The film is free-standing and has that mean ε, and the sunlight is AM1.5G. The sphere is far smaller than the wavelength, and a value for a range is a mean over photon energy. The dip is the lowest clear local minimum from 390 to 750 nm, and its place is only rough.", "The lowest plasmon is taken as the first energy at which ε₁ rises through zero with an ε₂ under 2, or under 5 if that zero is sharp. The strongest peak of energy loss can lie far higher. Over 8 eV ε₁ often grazes zero, so the plasmon can be many eV wide, and another zero could have counted. Its energy hasn't been tested against measurement."], "structure": {"cell": {"a": 4.216, "b": 22.466, "c": 3.956}, "sites": [["Y", "4c", 0, 0.0641, 0.25], ["Y", "4c", 0, 0.3153, 0.25], ["Si", "4c", 0, 0.4634, 0.25], ["As", "4c", 0, 0.1877, 0.25]], "relaxed_in": "r²SCAN", "starting_structure": "a calculated one from the Alexandria database"}, "values": {"unscreened_plasma_energy_of_free_electrons_eV": 2.63, "least_unscreened_plasma_energy_over_polarisations_eV": 2.14, "polarisation_of_plasmon_and_onset": "along c", "lowest_plasmon_eV": 15.93, "interband_onset_eV": null, "reflectance_percent": {"450 nm": 40, "550 nm": 38, "633 nm": 33, "650 nm": 35}, "permittivity_at_633_nm": {"ε1": 5.7, "ε2": 8.2}, "dip_in_reflectance": {"wavelength_nm": 620, "reflectance_percent": 32}, "interband_ε2": {"0.5 eV": 19, "0.75 eV": 14, "1 eV": 12, "1.25 eV": 14, "1.5 eV": 15, "2 eV": 7.8, "3 eV": 14, "5 eV": 8.9}, "colour_CIELAB": {"L*": 67, "a*": -3, "b*": -4, "C*": 6}, "sunlight_absorbed_by_an_opaque_piece_percent": 58, "daylight_through_a_10_nm_film_percent": 39, "width_of_hyperbolic_range_eV": 0.0, "absorption_of_a_small_sphere_in_water_um2_per_um3": {"400 to 700 nm": 11, "700 to 1350 nm": 6.1}, "mean_interband_ε2_from_800_to_2500_nm": 14}, "ground_state": {"method": "r²SCAN", "program": "dft", "energy_above_hull_meV_per_atom": 38, "magnetic_order": "none"}, "notes_on_the_results": {"notes": ["The free electrons' plasma energy is 2.63 eV (2.2 along a, 2.1 along b and 3.3 along c). The plasmon is given for light polarised along c, where the crystal conducts best. That polarisation's ε₁ first rises through zero at 0.76 eV, but with an ε₂ of 16 that is too damped to count as a plasmon. The lowest zero that is sharp, or has little loss, is the plasmon at 15.93 eV.", "Up to 8 eV, the mean ε₂ of the transitions between bands has local peaks of 14 at 1.5 eV and 15 at 3.2 eV. For light polarised along c, the ε₂ of the transitions between bands is already over 1 at 0.3 eV, the lowest energy that is looked at, so no onset is given. A clear window, in which it stays under 1 just above the plasmon, is looked for only where the plasmon lies under 5 eV.", "At 633 nm, depending on the polarisation, it reflects 33% along a, 31% along b and 34% along c, a contrast of 2 points by the unrounded values.", "Between 0.5 and 5 eV, a small sphere of it in water absorbs with its most prominent peak at 1.89 eV, where its cross-section for each volume is 13 μm² per μm³ and ε is 1.7 + 10i for the polarisation that absorbs most. By 5 eV that cross-section has risen further, to 47. The sphere's plasmon needs ε₁ near −3.5 and a small ε₂.", "From 5.14 eV to 5.76 eV, ε₁ is negative for one polarisation and positive for another, and that is the widest of several such stretches. But to count as hyperbolic it has to be larger in size than ε₂ in both, and no such range is 0.05 eV wide. Within that stretch it comes nearest at 5.24 eV, where ε is 0.30 + 9.2i along a, 0.36 + 9.2i along b and −0.36 + 8.2i along c."]}, "run_times": {"this_property": ["r²SCAN single point with independent-particle optics (8 atoms, 324 k-points, 115 bands, k·p interpolation between the k-points): 2.3 min on 4 vCPUs (AMD EPYC)."]}}